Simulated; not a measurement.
{"formula": "Rb3PaPu2S6", "space_group": "C2/m", "property": "relaxed structure and formation energy", "method": {"name": "r²SCAN+rVV10", "program": "dft", "known_error": "On compounds of Pa to Cm in our tests, with or without rVV10, it missed over 50 measured formation enthalpies by 0.07 to 0.08 eV per atom and 147 volumes by 2.2% on average."}, "notes": ["A learned potential took the relaxation's first steps, and DFT finished it. No distortion of lower symmetry was looked for, except any that an order of spins or orbitals brings, so the crystal may be unstable against one.", "The values with spin–orbit coupling rest on a further run, with no atom moved and the spins started along c. All the others leave it out. With Pa to Cm we haven't tested the coupling's effect on the formation energy against measurement, and it can differ much between functionals and between programs.", "The hull is built from a list of measured and predicted phases of these elements, in the same method. Most of those were relaxed by a learned potential and then loosely by DFT, which in a few left the potential's cell as it was.", "In our tests the cohesive energies of Th to Cm missed by up to 1 eV per atom.", "The density takes Pu's mass number as 244.", "The states at the Fermi level are averaged over about 0.1 eV.", "A label such as Rb1 counts that element's sites, in the structure's order.", "Our list of phases has no other structure of this formula, so none was compared.", "Few compounds of Pa have been made, so a missing competing phase is likelier than usual.", "A partly filled 5f shell has several states in r²SCAN, and a calculation can end in one that is up to 0.1 eV per atom above the lowest, with another gap and another ranking of the magnetic orders.", "The moments on protactinium and plutonium are the spins alone, without the orbital moment, which opposes the spin and is usually as large or larger. The real moments on protactinium and plutonium, and their order, may be quite different, or they may vanish. With five 5f electrons plutonium's real moment is about 1 μB at most, and with six it is zero, so a larger spin here doesn't mean a larger real moment.", "Protactinium and plutonium have no stable isotopes, so this crystal is radioactive.", "r²SCAN puts the filled 5f levels of protactinium and plutonium too high and the empty ones too low, which can close a gap, and then makes its magnetic order unreliable.", "r²SCAN+rVV10 can give a metal moments that are too large, or that the real one lacks, and can choose the wrong order."], "caution": "Some of these results are doubtful; see the notes after them.", "values": {"formation_energy_eV_per_atom": -1.897, "energy_above_hull_meV_per_atom": 0, "cohesive_energy_eV_per_atom": 4.83, "band_gap_eV": 0.0, "states_at_fermi_level_per_eV_per_atom": 0.65, "unenhanced_sommerfeld_coefficient_mJ_per_K2_per_mol_of_atoms": 1.53, "density_g_per_cm3": 5.7, "volume_Å3_per_atom": 28.37, "magnetic_order": "ferromagnetic", "kind_of_order_is_decided_in_this_method": false, "net_moment_μB_per_formula_unit": 12.0, "formation_energy_with_spin_orbit_eV_per_atom": -1.876, "band_gap_with_spin_orbit_eV": 0.0, "states_at_fermi_level_with_spin_orbit_per_eV_per_atom": 0.65, "dimensions_of_bonding": 3, "is_polar": false, "nearest_neighbours_Å": {"Pa–S": 2.77, "Pu–S": 2.85, "Rb–S": 3.3}, "neighbours": {"Rb1": "6 S (4 at 3.30 and 2 at 3.37 Å) [RbS₆ octahedron, angles 76 to 104°]", "Rb2": "6 S (2 at 3.30, 2 at 3.33 and 2 at 3.36 Å) [RbS₆ octahedron, angles 75 to 104°]", "Pa": "6 S at 2.77 Å [PaS₆ octahedron, angles 86 to 94°]", "Pu": "6 S (2 at 2.85 and 4 at 2.86 Å) [PuS₆ octahedron, angles 83 to 96°]", "S1": "1 Pa at 2.77 Å, 2 Pu at 2.85 Å and 3 Rb (2 at 3.33 and 1 at 3.37 Å)", "S2": "1 Pa at 2.77 Å, 2 Pu at 2.86 Å and 3 Rb (2 at 3.30 and 1 at 3.36 Å)"}, "lowest_mixture_of_other_formulas": [{"formula": "Rb2PaS3", "space_group": "C2/m", "share_of_atoms": 0.5, "formation_energy_eV_per_atom": -1.767, "structure_is_from": "Alexandria"}, {"formula": "RbPuS2", "space_group": "R-3m", "share_of_atoms": 0.333, "formation_energy_eV_per_atom": -1.953, "structure_is_by_analogy": true}, {"formula": "PuS", "space_group": "R-3m", "share_of_atoms": 0.167, "formation_energy_eV_per_atom": -2.178, "structure_is_from": "the Materials Project"}], "energy_above_that_mixture_meV_per_atom": 0}, "structure": {"cell": {"a": 7.175, "b": 12.498, "c": 7.967, "beta": 107.62}, "sites": [["Rb", "2a", 0, 0, 0], ["Rb", "4g", 0, 0.3308, 0], ["Pa", "2d", 0, 0.5, 0.5], ["Pu", "4h", 0, 0.1665, 0.5], ["S", "4i", 0.2403, 0, 0.6966], ["S", "8j", 0.227, 0.3381, 0.6967]], "relaxed_in": "r²SCAN+rVV10", "before_relaxation": {"source": "a calculated one from the Alexandria database", "space_group": "C2/m", "cell": {"a": 7.162, "b": 12.403, "c": 8.047, "beta": 107.26}, "sites": [["Rb", "2a", 0, 0, 0], ["Rb", "4g", 0, 0.331, 0], ["Pa", "2d", 0, 0.5, 0.5], ["Pu", "4h", 0, 0.1665, 0.5], ["S", "4i", 0.2408, 0, 0.6922], ["S", "8j", 0.2256, 0.3383, 0.6917]]}}, "notes_on_the_results": {"notes": ["Through its 6 S, Pa shares edges with 6 Pu. Through its 6 S, Pu shares edges with 3 Pa and 3 Pu. That count leaves out Rb.", "The formation energy is relative to bcc Rb, tetragonal Pa, distorted δ-Pu (not its usual form, antiferromagnetic in r²SCAN+rVV10, unlike the real metal) and orthorhombic S₈.", "The magnetic order is undecided, since the lowest states are too close to rank with confidence."]}, "run_times": {"relaxation_and_ground_state": ["The learned potential PET-OMat, first guess at the structure, which DFT may not use (12 atoms): 6 s on 4 vCPUs (AMD EPYC).", "r²SCAN+rVV10 single point (12 atoms, 30 k-points, spin-polarised): 6.2 min on 4 vCPUs (AMD EPYC).", "r²SCAN+rVV10 single point, 22 runs (spin-polarised): from 77 s to 16 min (both of those: 24 atoms, 48 k-points, light settings) on 16 vCPUs, summing to 1.7 h.", "r²SCAN+rVV10 relaxation (12 atoms, 108 k-points, spin-polarised, 6 steps): 4.8 min on 16 vCPUs (AMD EPYC).", "r²SCAN+rVV10 single point with band energies, 3 runs (12 atoms, 294 k-points, spin-polarised): from 5.8 min (bands at 27 k-points) to 7.7 min (bands at 33 k-points) on 16 vCPUs (AMD EPYC), summing to 21 min.", "r²SCAN+rVV10 single point with density of states (12 atoms, 4×4×4 k-mesh, 8×8×8 k-mesh for the density of states, spin-polarised): 85 s on 16 vCPUs (AMD EPYC).", "r²SCAN+rVV10+SOC single point with density of states (12 atoms, 4×4×4 k-mesh, 8×8×8 k-mesh for the density of states): 6.4 min on 16 vCPUs (AMD EPYC).", "Together these used 36 vCPU-hours."]}}